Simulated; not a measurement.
{"formula": "AlCr3VS8", "space_group": "R3m", "property": "lattice thermal conductivity", "of": {"temperature_K": 300}, "method": {"name": "the phonons' Boltzmann equation with three-phonon, four-phonon and isotope scattering but none by spins, and wave-like tunnelling between branches, on forces from r²SCAN", "program": "The DFT code, phono3py 4.13 and FourPhonon 1.3, with our own scripts for the force constants", "known_error": "In our test of r²SCAN near 300 K on 44 crystals that are bonded in three dimensions, it lay typically 13% above single crystals' measured values and 50% above polycrystals', and one in ten was off by a factor of 2. None of those was a metal or a magnet, or held hydrogen."}, "notes": ["The crystal is taken as perfectly ordered, and any mixing of its elements on one kind of site, as in a solid solution, would usually lower the conductivity, and greatly if their masses differ widely.", "The conductivity is a mean over directions, for the perfect lattice as it is at 0 K, whether or not that survives to this temperature.", "The force constants were fitted to the forces in 54 randomly displaced supercells, with Born charges found by perturbation theory with PBEsol+U, on the crystal as relaxed in that, with a U of 2.8 eV on Cr and 2.4 eV on V.", "The strongest bonds set the cubic forces' share, which says little of a loosely held atom.", "The carriers' medians are weighted by the heat that each mode carries, and that of the free path needn't be the product of the other two. These medians follow whichever modes still carry the heat, so more scattering can raise them.", "Branches are counted from the lowest at each wavevector.", "The phonons' mesh has 729 wavevectors, and a listed mode's share of the heat is that of all its equivalent wavevectors together. The modes nearest Γ also stand for the longer waves that the mesh misses, so their shares, and those of the lowest frequencies, depend on the mesh.", "Tunnelling between branches is in the conductivity, and is left out of the shares of the heat and of the medians.", "An element's sites are numbered in the order in which the structure lists them.", "The heat capacity and the diffusivity too are the vibrations' alone.", "Wavevectors q are in the reciprocal axes of the conventional cell.", "The remaining notes are on the crystal's structure and ground state.", "r²SCAN can choose the wrong magnetic order, or give one to a crystal that really has none."], "caution": "The crystal's structure or ground state is in some doubt; see the notes after the results.", "values": {"conductivity_W_per_m_K": 8.1, "conductivity_by_axis_W_per_m_K": {"a": 8.5, "b": 8.5, "c": 7.4}, "isotopically_pure_conductivity_W_per_m_K": 8.2, "conductivity_in_100_nm_grains_W_per_m_K": 4.2, "conductivity_by_axis_within_one_100_nm_grain_W_per_m_K": {"a": 4.3, "b": 4.3, "c": 4.1}, "frequency_below_which_heat_is_carried_in_100_nm_grains_cm-1": {"50%": 74, "90%": 168}, "percent_of_heat_by_the_lowest_three_branches_in_100_nm_grains": 84, "lattice_thermal_diffusivity_mm2_per_s": 4.1, "isochoric_heat_capacity_MJ_per_m3_K": 1.97, "heat_carriers": {"median_free_path_nm": 87, "median_speed_km_per_s": 3.3, "median_lifetime_ps": 22, "percent_of_heat_capacity_that_carries_half_the_heat": 0.65}, "frequency_below_which_heat_is_carried_cm-1": {"50%": 55, "90%": 108}, "percent_of_heat_by_frequency_cm-1": {"0 to 40": 32, "40 to 60": 22, "60 to 80": 22, "80 to 100": 13, "100 to 120": 4, "120 to 140": 2, "140 to 160": 1, "160 to 180": 1, "over 180": 4}, "percent_of_heat_by_branch": {"1": 27, "2": 38, "3": 26, "4": 1, "5": 1, "6": 1, "7 to 39": 6}, "modes_that_carry_the_most_heat": [{"branch": 3, "at": "q = (1/9, 0, 0)", "equivalent_wavevectors": 6, "frequency_cm-1": 37, "speed_km_per_s": 6.0, "lifetime_ps": 76, "percent_of_heat": 8.2}, {"branch": 2, "at": "q = (1/9, 0, 0)", "equivalent_wavevectors": 6, "frequency_cm-1": 21, "speed_km_per_s": 3.4, "lifetime_ps": 160, "percent_of_heat": 5.7}, {"branch": 1, "at": "q = (1/9, 0, 0)", "equivalent_wavevectors": 6, "frequency_cm-1": 20, "speed_km_per_s": 3.5, "lifetime_ps": 89, "percent_of_heat": 3.2}, {"branch": 1, "at": "q = (0, 1/9, 1/3)", "equivalent_wavevectors": 6, "frequency_cm-1": 33, "speed_km_per_s": 3.6, "lifetime_ps": 83, "percent_of_heat": 3.1}, {"branch": 2, "at": "q = (1/9, 0, 1/3)", "equivalent_wavevectors": 6, "frequency_cm-1": 33, "speed_km_per_s": 3.6, "lifetime_ps": 75, "percent_of_heat": 2.8}, {"branch": 2, "at": "q = (0, 1/9, 1/3)", "equivalent_wavevectors": 6, "frequency_cm-1": 33, "speed_km_per_s": 3.5, "lifetime_ps": 74, "percent_of_heat": 2.6}, {"branch": 2, "at": "q = (1/9, 1/9, 1/3)", "equivalent_wavevectors": 12, "frequency_cm-1": 44, "speed_km_per_s": 3.4, "lifetime_ps": 41, "percent_of_heat": 2.1}, {"branch": 3, "at": "q = (1/9, 0, 1/3)", "equivalent_wavevectors": 6, "frequency_cm-1": 54, "speed_km_per_s": 5.7, "lifetime_ps": 22, "percent_of_heat": 2.0}], "heat_capacity_weighted_anharmonic_linewidth_percent_of_frequency": 0.88, "cubic_forces_at_classical_thermal_displacements_percent_of_harmonic": 17, "four_phonon_percent_of_heat_carrying_phonons_scattering": 3, "tunnelling_percent_of_conductivity": 2}, "structure": {"cell": {"a": 6.978, "c": 16.875}, "sites": [["Al", "3a", 0, 0, 0], ["Cr", "9b", 0.1568, 0.8432, 0.4587], ["V", "3a", 0, 0, 0.6041], ["S", "3a", 0, 0, 0.3776], ["S", "3a", 0, 0, 0.8659], ["S", "9b", 0.1547, 0.8453, 0.7087], ["S", "9b", 0.1701, 0.8299, 0.2054]], "relaxed_in": "r²SCAN", "starting_structure": "a calculated one, made by putting other elements into a structure from the Materials Project or the Crystallography Open Database and relaxing it with the learned potential PET-OMat"}, "ground_state": {"method": "r²SCAN", "program": "dft", "energy_above_hull_meV_per_atom": 6, "magnetic_order": "antiferromagnetic"}, "notes_on_the_results": {"notes": ["The forces are those of the antiferromagnetic state that was calculated, at 0 K. Its spins then have less symmetry than the crystal, so the fit averages the force constants over their domains, and misses the harmonic forces by 6.1%. Heat that the spins carry is left out, and so is their scattering of phonons. That scattering would lower the lattice's part, above all where the spins are disordered. In our test at 300 K, MnF₂, MnO and MnTe, and NiO and Fe₂O₃ with a U, came out at 0.7 to 1.4 times their measured conductivities, but Cr₂O₃ at 3.4 times.", "The conductivity would be 3% higher without four-phonon scattering, and unchanged in the relaxation-time approximation.", "Our own correction for the longest sound waves, which phono3py's mesh samples poorly, gives 14% of the conductivity.", "The grains' walls are taken to scatter every phonon. The conductivity in grains includes 0.15 W/(m K) of tunnelling, which was calculated again with the walls' scattering added to the modes' widths. The values by axis within one grain include tunnelling.", "By the fitted force constants, the lowest optical mode at Γ is 130 cm⁻¹, moving the atoms mostly perpendicular to c, with 56% of its kinetic energy on Cr and 44% on S (32% on S4 and 12% on S3); and the lowest mode of the waves that double the cell, at q = (0, 0, 3/2), is 72 cm⁻¹, moving the atoms mostly perpendicular to c, with 49% of its kinetic energy on S (17% on S4 and 14% on S3) and 47% on Cr. A mode can be low because its atoms are heavy, so these shares needn't show which atom is held most loosely.", "A separate calculation of its harmonic spectrum, by frozen waves, found no imaginary mode at its own wavevectors.", "The remaining notes are on the crystal's structure and ground state.", "In its magnetic order, a distortion strains the crystal by up to 0.5% and shifts atoms by up to 0.03 Å, which is averaged out in the structure that is given.", "Without a U, the gap in r²SCAN of a compound with moments on an open d shell can be several times too narrow."]}, "run_times": {"this_property": ["Drawing of randomly displaced supercells: 2 s on 4 vCPUs (AMD EPYC).", "r²SCAN single point, 58 runs (spin-polarised): from 56 s (78 atoms, 6 k-points) to 6.8 min (104 atoms, 2×2×2 k-mesh) on 16 vCPUs (AMD EPYC), summing to 2.3 h.", "PBEsol+U single point, 2 runs (26 atoms, 24 k-points, spin-polarised): 24 to 29 s each on 4 vCPUs (AMD EPYC).", "PBEsol+U single point, 2 runs (26 atoms, spin-polarised): 28 s (120 k-points) and 36 s (96 k-points) on 16 vCPUs (AMD EPYC).", "PBEsol+U search for the lowest filling of the orbitals (26 atoms, 9 k-points, spin-polarised, light settings): 2.0 min on 4 vCPUs (AMD EPYC).", "PBEsol+U relaxation (26 atoms, 50 k-points, spin-polarised, 7 steps): 33 s on 16 vCPUs (AMD EPYC).", "PBEsol+U single point with band energies, 2 runs (26 atoms, 96 k-points, spin-polarised): 35 s (bands at 5 k-points) and 60 s (bands at 78 k-points) on 16 vCPUs (AMD EPYC).", "PBEsol+U DFPT permittivity and Born charges with their ground state (26 atoms, 96 k-points, further k-points of its own for the field's response, spin-polarised): 7.3 min on 16 vCPUs (AMD EPYC).", "phono3py and FourPhonon, phonon Boltzmann transport with three-phonon scattering and randomly sampled four-phonon processes, after a fit of force constants to given forces (13 atoms, 729 three-phonon q-points): 5.4 min on 16 vCPUs (AMD EPYC).", "Together these used 41 vCPU-hours."]}}